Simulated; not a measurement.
{"step": "CH2CH* → C2H2* + H*", "face": "Al₃Ti(110)", "about": "Part of a network of reactions for the thermal atomic layer deposition of Al3Ti on itself. The slab was cut from the crystal at rev-vdW-DF2's lattice (a = 3.833, c = 8.610 Å), and is 8.1 Å thick, with its lowest 57% of atoms held and Al outermost. In rev-vdW-DF2 it had the lowest surface energy of 23 endings of 9 low-index faces that aren't polar, each in its smallest cell, at chemical potentials midway between those of the film's equilibria with its two neighbouring solids. In rev-vdW-DF2's tests of this slab with Cl, CO and an adatom, a finer k-mesh than the energies' moved an energy of adsorption by up to 0.03 eV (1.9%), a wider cell (where the site was the same) by 0.007 eV (0.5%), and more held layers by 0.07 eV (4.5%), where the percentages are of those energies' mean size.", "method": "Plane-wave PAW DFT in our DFT code. rev-vdW-DF2 made the structures and vibrations, from starts that learned potentials proposed, and r²SCAN+rVV10, optB88-vdW and RPBE are single points on those structures. optB88-vdW is close kin to rev-vdW-DF2, so their agreement shows little, and RPBE has no dispersion, so it binds large fragments too weakly. A star marks what is adsorbed. Each fragment is alone in its cell on a clean face, where a film that grows is crowded and rough. Energies are electronic, with no zero-point energy unless they say so. The slab is Al66Ti18, with its lowest 48 atoms held, in a cell of 1.40 nm² by 25 Å, with a dipole correction. Its k-mesh is 2×2 shifted for structures and 3×3 shifted for energies, which are extrapolated from a Gaussian smearing of 0.2 eV. Each energy had a search for lower electronic states. rev-vdW-DF2's also tested for a magnet, and the other methods have spin only where it found one. Wavenumbers are with the slab held still, so by the reduced mass the stretch of a bond to one of its atoms is too low, by up to about half where that atom is much the lighter. Reactants and products are each at their lowest found, and apart, from runs that aren't among those timed here. Atoms count as bonded within 1.22 times the sum of their covalent radii plus 0.1 Å, and hollows of different stacking aren't told apart.", "search": "The learned potential PET-MAD began 18 scans and 40 guesses with the bonds half made, and refined the lowest, which it also tried at 24 other places. Another learned potential climbed from 32 copies of the lowest tops. DFT tried 4 of the lowest paths, and a lower one may exist. Moves between sites and conformers are taken to be faster than the step. One calculator jumped between all these structures, which is the likely cause of any warning on its trajectory's energy.", "known_errors": ["Against 15 barriers of small molecules on Ru, Rh, Ir and NiAl, derived from measurements (three are those of functionals that match molecular beams, one of them RPBE), the mean absolute error was 0.41 eV (46% of the mean size) in rev-vdW-DF2, 0.50 (55%) in r²SCAN+rVV10, 0.35 (39%) in optB88-vdW and 0.16 (18%) in RPBE. On average rev-vdW-DF2 put the 7 from the gas 0.56 eV (77%) too low, the 5 splittings on the surface 0.29 eV (31%) too low and the 3 recombinations 0.28 eV (22%) too high. In rev-vdW-DF2, 29 differences between them of over 0.2 eV (0.87 on average) were 58% off, and 86% had the right sign. So rev-vdW-DF2 missed our pass mark (0.2 eV and 25%, with differences under 50% off and 85% right in sign). RPBE met it. Trends between faces are barely tested. No measured case had a halogen, a precursor or a large ligand, or was on Mo or a silicide.", "A random 162 steps were searched again on PET-MAD alone, about three times as hard and from another seed. In rev-vdW-DF2 its top was over 0.1 eV lower (about 14% of a typical barrier) in 24, and that much higher in 11. Only 10 of the lower ones were converged saddles that lead to the products, and those were at most 0.5 eV lower.", "As a test of the program alone, VASP made r²SCAN+rVV10 single points on the same structures for 1099 steps of smaller fragments without spin. Its barriers differed from our DFT code's by a mean 0.004 eV (0.6% of their mean size), and by at most 0.03."], "outcome": "The top is a saddle that was converged on DFT's forces, with a negative curvature along its mode. DFT relaxations from its two sides gave the structures before and after it. Those could stop at 0.05 eV/Å, so either may be a shelf and no true minimum.", "top_above_the_reactants_eV": {"rev-vdW-DF2": 0.61, "r²SCAN+rVV10": 0.69, "optB88-vdW": 0.66, "RPBE": 0.76, "range": "0.15 eV, 22% of their mean size (0.08 eV without RPBE)"}, "reaction_energy_eV": {"rev-vdW-DF2": -0.06, "r²SCAN+rVV10": -0.04, "optB88-vdW": -0.04, "RPBE": 0.14, "range": "0.20 eV, of values near zero (0.02 eV without RPBE)", "signs": "differ, but only by RPBE's"}, "rates": {"about": "By transition-state theory, at kT/h over the highest in free energy of the top and the two sides, with no tunnelling, diffusion or count of equivalent paths. Where two fragments meet, a constant is per site, and is to be multiplied by both coverages. The adsorbate's atoms vibrate harmonically on a rigid slab, with imaginary modes and those under 50 cm⁻¹ raised to that, which understates the entropy of what is loosely bound.", "°C": [200, 300, 400], "forward": {"rev-vdW-DF2_zero_point_change_to_the_top_eV": -0.13, "rev-vdW-DF2_prefactor_over_the_top_at_300_°C_per_s": "5.3e+12", "log10_rate_constant_per_s": {"rev-vdW-DF2": [7.6, 8.6, 9.2], "r²SCAN+rVV10": [6.8, 7.9, 8.6], "optB88-vdW": [7.0, 8.1, 8.8], "RPBE": [6.0, 7.2, 8.0], "range": [1.6, 1.4, 1.2], "range_without_RPBE": [0.8, 0.7, 0.6]}}, "backward": {"rev-vdW-DF2_zero_point_change_to_the_top_eV": -0.02, "rev-vdW-DF2_prefactor_over_the_top_at_300_°C_per_s": "9.9e+12", "log10_rate_constant_per_s": {"rev-vdW-DF2": [6.1, 7.4, 8.2], "r²SCAN+rVV10": [5.5, 6.8, 7.8], "optB88-vdW": [5.7, 7.0, 7.9], "RPBE": [6.5, 7.7, 8.5], "range": [1.0, 0.9, 0.7], "range_without_RPBE": [0.6, 0.6, 0.4]}}}, "in_rev-vdW-DF2": {"apart": {"CH2CH*": "C to 2 Al and 1 Ti; C to 1 Al and 1 Ti", "C2H2*": "C to 2 Al and 1 Ti (×2)", "H*": "H to 2 Al and 1 Ti"}, "along_the_path": {"before": {"eV_against_the_top_on_the_structures_mesh": -0.05, "parting_C3–H4_Å": 1.21, "bonded": "C to 2 Al and 1 Ti; C to 1 Al and 1 Ti; H to 1 Ti"}, "top": {"eV_against_the_top_on_the_structures_mesh": 0.0, "parting_C3–H4_Å": 1.44, "bonded": "C to 2 Al and 1 Ti (×2); H to 1 Ti"}, "after": {"eV_against_the_top_on_the_structures_mesh": -0.59, "parting_C3–H4_Å": 2.56, "bonded": "C to 2 Al and 1 Ti (×2); H to 2 Al and 1 Ti"}}, "at_the_top": {"bonds_to_the_slab_Å": {"C1–Al(s)": [2.01, 2.17], "C1–Ti(s)": [2.33], "C3–Al(s)": [2.07, 2.38], "C3–Ti(s)": [2.23], "H4–Ti(s)": [1.86]}, "own_bonds_Å": {"C1–H2": 1.1, "C1–C3": 1.48, "C3–H5": 1.1}, "bader_charge_e": -2.46, "bader_charges_e": {"C1": -1.27, "H2": 0.02, "C3": -0.94, "H4": -0.32, "H5": 0.05}, "work_function_eV": {"clean": 4.3, "with_it": 4.04}, "d_band_centre_of_the_bonded_atoms_when_clean_eV": 1.23, "largest_move_of_a_slab_atom_Å": 0.44, "wavenumbers_cm-1": "754i 225 333 378 433 496 661 799 902 999 1030 1132 1448 2950 2965", "structure_Å": "C1 0.00 0.00 0.56; H2 0.53 0.52 1.37; C3 -1.42 -0.33 0.84; H4 -2.21 0.81 0.48; H5 -1.72 -0.21 1.90; Ti(s) -1.41 0.60 -1.19; Al(s) 1.31 0.47 -1.10; Al(s) 0.19 -1.96 0.18; Al(s) -2.68 -1.73 -0.01"}}, "run_times": ["a search for a fragment's poses with the learned potential PET-MAD (89 atoms): 133 s on 16 vCPUs (Intel Xeon).", "a search for a step's saddles with the learned potential PET-MAD (89 atoms): 625 s on 16 vCPUs (Intel Xeon).", "rev-vdW-DF2 search for a saddle and its ends in our DFT code, with the learned potential PET-MAD choosing the steps, 2 runs (89 atoms): 223 to 503 s each on 16 vCPUs (AMD EPYC).", "rev-vdW-DF2 relaxation of a slab in our DFT code (84 atoms): 22 s on 16 vCPUs (AMD EPYC).", "rev-vdW-DF2 single point on a slab in our DFT code, with a search for lower electronic states, 3 runs (84 to 89 atoms): 16 to 273 s each on 16 vCPUs (AMD EPYC, Intel Xeon).", "r²SCAN+rVV10 single point on a slab in our DFT code, with a search for lower electronic states, 2 runs (84 to 89 atoms): 87 to 154 s each on 16 vCPUs (AMD EPYC, Intel Xeon).", "optB88-vdW single point on a slab in our DFT code, with a search for lower electronic states, 2 runs (84 to 89 atoms): 23 to 35 s each on 16 vCPUs (AMD EPYC).", "RPBE single point on a slab in our DFT code, with a search for lower electronic states, 2 runs (84 to 89 atoms): 21 to 95 s each on 16 vCPUs (AMD EPYC, Intel Xeon).", "searches for saddles and their ends with a learned potential, and not DFT (89 atoms): 5 s on one shared H100.", "rev-vdW-DF2 force constants of an adsorbate by finite differences in our DFT code (89 atoms): 491 s on 16 vCPUs (Intel Xeon)."]}